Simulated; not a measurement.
{"material": "amorphous Si₆₄C₂₀H₈N₈ at 2.433 g/cm³", "nominal_atomic_percent": {"C": 20.0, "H": 8.0, "N": 8.0, "Si": 64.0}, "how_its_cells_were_made": "Learned potentials (NEPs) cooled 6 melts of about 105 atoms (starting temperature 3200 to 3500 K) at 7.2 to 28 K/ps, at the stated density. Of several coolings of each, the amorphous one of lowest energy was annealed by the learned potential PET-MAD. The amorphous ones were 6 from the NEP fitted to PBEsol. VASP, in r²SCAN+rVV10 without spin, then relaxed each glass's atoms at 0 K. Springs hindered gas molecules from forming while it was hot. The density is an input. So fast a quench leaves far more dangling bonds than a real film has, and the composition may really crystallise or unmix.", "cells": 6, "density": {"method": "It's an input.", "g_per_cm3": 2.43}, "pressure": {"method": "The static pressure at that density, in r²SCAN+rVV10 by our DFT code.", "known_error": "It was within 1.5 GPa of VASP's in 19 films. It depends on the quench, and isn't a prediction of a deposited film's stress.", "gpa": -2.9}, "thermal_conductivity": {"method": "Calculated by the harmonic theory of Allen and Feldman, in r²SCAN+rVV10 without spin, by our plane-wave PAW DFT code. That relaxed each cell's atoms again at its volume, to 0.003 eV/Å, and found its force constants by perturbation theory, at 500 eV and the k-point (¼, ¼, ¼). They were interpolated to 4×4×4 wavevectors, with the long-ranged forces of the Born charges. Those forces are left out in cells 4 and 6, where the filled and empty levels at that k-point, which may be a defect's, lie within 0.5 eV, and the levels there are smeared by 0.05 eV. A mode's diffusivity sums its couplings to the others by the heat flux, and we gave that sum's delta function a Gaussian's standard deviation of 1.3 to 1.4 meV, which is four spacings of the lower half of the modes. The modes have Bose–Einstein statistics, and the structure is frozen at every temperature. Anharmonicity, the long free paths of sound waves, any electrons' heat and a film's interfaces are left out.", "known_error": "It failed its check, and can read far too low. For 17 films of silicon nitride, silicon and carbon at room temperature, it gave a median 0.7 of the measured value, and 0.4 to 1.0 for eight in ten. It told them apart no better than one constant does. Hydrogenated silicon came out at a third of the measured value, and a bulk diamond-like carbon at under a tenth. Three carbon films read 0.8 to 1.5 at room temperature, and 0.4 to 0.9 at 100 K.", "numerical_tests": "In tests on ten networks' cells, more k-points moved the value at 300 K by 1% or less, and the Born charges' forces by up to 3%. Twice the atoms raised silicon's by 11%. VASP's force constants, with our own sum, agreed within about 1% in one cell.", "cautions": ["Some of these results are doubtful; see the notes after them."], "at_300_k_w_per_m_k": 0.778, "its_standard_error_over_the_cells": 0.02, "by_cell_at_300_k_w_per_m_k": {"1": 0.76, "2": 0.806, "3": 0.824, "4": 0.711, "5": 0.782, "6": 0.783}, "thermal_diffusivity_at_300_k_mm2_per_s": 0.423, "by_temperature_w_per_m_k": {"100 K": 0.39, "150 K": 0.558, "200 K": 0.664, "250 K": 0.732, "300 K": 0.778, "400 K": 0.831, "500 K": 0.86, "600 K": 0.877}, "notes_on_the_results": {"cautions": ["In cells 1, 2, 3, 4 and 5, halving or doubling the Gaussian changes the value at 100 K by 15 to 19%."]}}, "minimum_thermal_conductivity": {"method": "Cahill and Pohl's formula, for comparison, with the speeds of sound from Voigt's averages of VASP's r²SCAN+rVV10 elastic constants. For those a learned potential proposed how the ions follow a strain.", "known_error": "For 17 films, the value at 300 K was a median 0.75 of the measured one, and 0.55 to 1.5 for eight in ten. It told them apart no better than one constant does.", "longitudinal_and_transverse_speeds_km_per_s": [8.27, 4.99], "at_300_k_w_per_m_k": 1.3, "at_high_temperature_w_per_m_k": 1.7}, "thermodynamics": {"method": "Our harmonic sums over the same r²SCAN+rVV10 modes of our DFT code, at constant volume.", "known_error": "They weren't checked against measurements. They leave out anharmonicity, expansion, the glass transition and the configurational entropy.", "heat_capacity_j_per_g_k": {"100 K": 0.233, "150 K": 0.406, "200 K": 0.551, "250 K": 0.666, "300 K": 0.756, "400 K": 0.879, "500 K": 0.955, "600 K": 1.0}, "vibrational_entropy_at_300_k_j_per_k_and_mole_of_atoms": 13.9, "zero_point_energy_mev_per_atom": 93.8}, "vibrations": {"method": "Our sums over the same harmonic r²SCAN+rVV10 modes and Allen–Feldman diffusivities of our DFT code, with the cells pooled. A participation ratio is 1 where all atoms share a mode's energy equally.", "known_error": "They weren't checked against measurements. In four cells of various glasses, VASP's wavenumbers agreed within about 5 cm⁻¹ (root mean square). So small a cell describes the lowest band poorly, and overstates a localised mode's participation ratio.", "columns": ["per cent of the modes", "their mean diffusivity in mm²/s", "per cent of the conductivity at 300 K", "their mean participation ratio at Γ", "per cent of the infrared intensity at Γ, by the Born charges of cells 1, 2, 3 and 5"], "by_wavenumber_per_cm": {"0 to 200": [14.9, 0.839, 43.7, 0.34, 1.2], "200 to 400": [31.3, 0.458, 44.0, 0.41, 4.8], "400 to 600": [22.6, 0.183, 10.0, 0.27, 7.9], "600 to 800": [16.9, 0.064, 1.6, 0.11, 47.1], "800 to 1000": [10.9, 0.058, 0.6, 0.08, 30.4], "1000 to 1200": [0.8, 0.01, 0.0, 0.02, 4.1], "1200 to 1400": [0.1, 0.002, 0.0, 0.01, 0.0], "1400 to 1600": [0.1, 0.005, 0.0, 0.01, 0.7], "1800 to 2000": [0.1, 0.0, 0.0, 0.01, 0.0], "2000 to 2200": [2.0, 0.0, 0.0, 0.01, 3.2], "2200 to 2400": [0.2, 0.0, 0.0, 0.01, 0.4], "2800 to 3000": [0.1, 0.0, 0.0, 0.01, 0.0], "3000 to 3200": [0.1, 0.0, 0.0, 0.01, 0.2]}}, "dielectric_response": {"method": "Perturbation theory in r²SCAN+rVV10 by our DFT code, on a shifted 2×2×2 mesh, with the ions' part from the harmonic modes at Γ. One soft mode can dominate that part in a cell, so these are medians over cells 1, 2, 3 and 5.", "known_error": "These weren't checked against measurements, and defect levels in a quenched cell's gap can inflate them. In 16 cells the electronic constant was a median 7% above that of a method in VASP, and the static one 11%.", "electronic_dielectric_constant": 12.4, "static_dielectric_constant": 15.9, "mean_born_charges_e": {"C": -3.05, "H": -0.58, "N": -3.22, "Si": 1.44}}, "run_times": ["r²SCAN+rVV10 relaxation, perturbation theory with a field and Allen–Feldman sums in our DFT code, 4 runs (103 to 108 atoms): 762 to 884 s each on 16 vCPUs (AMD EPYC).", "r²SCAN+rVV10 relaxation, perturbation theory and Allen–Feldman sums in our DFT code, 2 runs (103 to 108 atoms): 548 to 679 s each on 16 vCPUs (AMD EPYC)."]}